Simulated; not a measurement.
{"formula": "La3Ir2B2N3", "space_group": "I4/mmm", "property": "phonon-limited electrical resistivity", "method": {"name": "Harmonic phonons and their coupling to the electrons by linear response in r²SCAN, without spin–orbit coupling, and then the Boltzmann equation, whose result our own script scales to the converged plasma energy", "program": "dft", "known_error": "In our tests it gave 0.35 to 1.6 times the measured resistivities of 37 compounds, and typically 0.85 times."}, "notes": ["The mesh of phonons stands for a supercell 12 Å wide. The electrons' smearing of 0.4 eV, with which the phonons were calculated, can hide a weak charge-density wave. For the sums over the Fermi surface, the phonons and their coupling were interpolated onto a much denser mesh.", "The resistivity that is given without an axis is the inverse of the conductivity's mean over directions, the mean free path is a mean too, and the plasma energy a root mean square.", "Spin–orbit coupling is left out, which may matter with Ir.", "In our tests on 20 superconductors, λ in r²SCAN was typically 1.5 times the value inferred from experiment."], "caution": "Some of these results are doubtful; see the notes after them.", "values": {"resistivity_300K_microohm_cm": 39, "resistivity_by_axis_300K_microohm_cm": {"a": 33, "c": 58}, "resistivity_rise_300K_percent_per_K": 0.42, "resistivity_77K_microohm_cm": 4.7, "resistivity_of_8nm_wire_along_best_of_three_axes_300K_microohm_cm": 58, "current_weighted_mean_free_path_300K_nm": 7.9, "drude_lifetime_300K_fs": 12, "electronic_thermal_conductivity_by_wiedemann_franz_300K_W_per_m_K": 19, "plasma_energy_eV": 3.2, "plasma_energy_by_axis_eV": {"a": 3.5, "c": 2.5}, "root_mean_square_fermi_speed_1e6_m_per_s": 0.5, "states_of_both_spins_at_fermi_level_per_eV_per_atom": 0.24, "electron_phonon_coupling_lambda": 0.45, "transport_electron_phonon_coupling": 0.41, "phonon_energy_below_which_half_of_the_transport_coupling_lies_meV": 21, "phonon_energy_below_which_half_of_the_resistivity_at_77K_lies_meV": 14}, "structure": {"cell": {"a": 3.851, "c": 20.398}, "sites": [["La", "2a", 0, 0, 0], ["La", "4e", 0, 0, 0.374], ["Ir", "4d", 0, 0.5, 0.25], ["B", "4e", 0, 0, 0.1959], ["N", "2b", 0, 0, 0.5], ["N", "4e", 0, 0, 0.1229]], "relaxed_in": "r²SCAN", "starting_structure": "a calculated one from the Alexandria database"}, "ground_state": {"method": "r²SCAN", "program": "dft", "energy_above_hull_meV_per_atom": 0, "magnetic_order": "none"}, "notes_on_the_results": {"notes": ["In μΩ cm, the resistivity is 1207 times the transport coupling, λ_tr, over the square of the plasma energy in eV, times 0.86 for how fully 300 K excites the phonons, and times 0.96 for the rest: the current favours the states that scatter least, and the bands change within kT of the Fermi level. The rise with temperature and the value at 77 K are by Ziman's formula, which at 77 K lay 10 to 80% above the full Boltzmann equation in our tests.", "The wire is a square one along a, the best of three directions at right angles, whose walls scatter every electron diffusely. Wires in other directions may differ: in our two tests on cubic metals, they gave up to 7% more in NiAl, and about twice as much in ReO₃.", "The mean free path isn't scaled to the converged plasma energy, and its convergence with the mesh for the Fermi surface wasn't checked. With an eighth of the points on the mesh for the Fermi surface, the resistivity comes out 1% lower, and the wire's differs by 1%. The full mesh's density of states is within 3% of the converged one. The phonons' own mesh wasn't refined. The phonons were calculated directly at none of the wavevectors that would double the primitive cell, so an instability there could be missed."]}, "run_times": {"this_property": ["r²SCAN single point, 2 runs (10 atoms): 7 s (72 k-points) and 19 s (675 k-points) on 4 vCPUs (Intel Xeon).", "r²SCAN relaxation (10 atoms, 256 k-points, 3 steps): 13 s on 4 vCPUs (Intel Xeon).", "r²SCAN DFPT electron–phonon coupling with its ground state, Boltzmann resistivity and Eliashberg equations (10 atoms, 243 k-points, 9-point q-mesh, 4,608-point fine k- and q-mesh): 23 min on 60 vCPUs (Intel Xeon).", "Together these used 24 vCPU-hours."]}}